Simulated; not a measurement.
{"formula": "NpCo2Ge2", "space_group": "I4/mmm", "property": "a calculation that gave no result", "of": {"calculation": "a Mössbauer calculation", "settings": {"element": "Np"}}, "method": {"name": "a Mössbauer calculation, for the crystal as relaxed in r²SCAN", "program": "dft"}, "notes": ["The remaining notes are on the crystal's structure and ground state.", "A partly filled 5f shell has several states in r²SCAN, and a calculation can end in one that is up to 0.1 eV per atom above the lowest, with another gap and another ranking of the magnetic orders. In our tests, r²SCAN's volumes for metals with moments on uranium, plutonium or americium ran from 6% too small to 15% too large.", "The ground state's moments on neptunium are the spins alone, without the orbital moments that spin–orbit coupling brings. The real moments on neptunium, and their order, may be quite different, and in many such metals they vanish.", "DFT can miss strong correlation in the 5f bands of neptunium, so the real states at the Fermi level may be quite different.", "r²SCAN can give a metal moments that are too large, or that the real one lacks, and can choose the wrong order."], "caution": "The crystal's structure or ground state is in some doubt; see the notes after the results.", "structure": {"cell": {"a": 4.082, "c": 9.753}, "sites": [["Np", "2a", 0, 0, 0], ["Co", "4d", 0, 0.5, 0.25], ["Ge", "4e", 0, 0, 0.3682]], "relaxed_in": "r²SCAN", "starting_structure": "a calculated one from the Materials Project"}, "ground_state": {"method": "r²SCAN", "program": "dft", "energy_above_hull_meV_per_atom": 0, "magnetic_order": "antiferromagnetic"}, "notes_on_the_results": {"notes": ["It was stopped before it finished.", "The remaining notes are on the crystal's structure and ground state.", "In its magnetic order, a distortion strains the crystal by up to 1.6% and shifts atoms by up to 0.02 Å, which is averaged out in the structure that is given."]}, "run_times": {"this_calculation": ["r²SCAN single point with electric field gradients, with its SCF unconverged, 2 runs (10 atoms, 1,188 k-points, spin-polarised, 800 eV cutoff): 19 to 42 min each on 16 vCPUs (AMD EPYC).", "r²SCAN single point with electric field gradients, with its SCF unconverged, 2 runs (10 atoms, 2,400 k-points, spin-polarised, 800 eV cutoff): 21 to 42 min each on 32 vCPUs (AMD EPYC).", "r²SCAN single point with electric field gradients, out of memory (10 atoms, 2,400 k-points, spin-polarised, 800 eV cutoff): 4 s on 32 vCPUs (AMD EPYC).", "Together these used 50 vCPU-hours."]}}